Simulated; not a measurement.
{"formula": "Cu2AlTeSe2", "space_group": "Cmc2_1", "property": "optical response and colour of a metal", "method": {"name": "r²SCAN", "program": "dft", "known_error": "In our tests on 21 metals, its reflectance near 633 nm missed the measured one by 4 percentage points in the median, but by 19 to 28 in copper, TiN and AuAl₂, and in an earlier test by 38 in VN."}, "notes": ["The spectrum is that of independent particles, without local fields or spin–orbit coupling. The free electrons' damping isn't calculated, but taken as 0.1 eV. The transitions between bands are smeared by 0.1 eV, and their lifetimes, which would smooth peaks and dips, are left out.", "A reflectance is a flat surface's at normal incidence, and the colour is that of its mirror reflection in daylight. They and ε are means over polarisations. The film is free-standing and has that mean ε, and the sunlight is AM1.5G. The sphere is far smaller than the wavelength, and a value for a range is a mean over photon energy.", "r²SCAN puts the filled d bands of Cu too high, so any transitions from them begin too low, in a true metal by some tenths of an eV.", "The lowest plasmon is taken as the first energy at which ε₁ rises through zero with an ε₂ under 2, or under 5 if that zero is sharp. The strongest peak of energy loss can lie far higher."], "values": {"unscreened_plasma_energy_of_free_electrons_eV": 2.39, "least_unscreened_plasma_energy_over_polarisations_eV": 1.94, "polarisation_of_plasmon_and_onset": "along c", "lowest_plasmon_eV": 1.45, "interband_onset_eV": null, "width_of_clear_window_above_plasmon_eV": 1.5, "reflectance_percent": {"450 nm": 23, "550 nm": 15, "633 nm": 13, "650 nm": 12}, "permittivity_at_633_nm": {"ε1": 4.3, "ε2": 0.86}, "interband_ε2": {"0.5 eV": 30, "0.75 eV": 13, "1 eV": 5.4, "1.25 eV": 4.4, "1.5 eV": 1.2, "2 eV": 0.84, "3 eV": 1.9, "5 eV": 7.6}, "colour_CIELAB": {"L*": 46, "a*": 2, "b*": -14, "C*": 14}, "sunlight_absorbed_by_an_opaque_piece_percent": 70, "daylight_through_a_10_nm_film_percent": 87, "width_of_hyperbolic_range_eV": 0.0, "absorption_of_a_small_sphere_in_water_um2_per_um3": {"400 to 700 nm": 2.3, "700 to 1350 nm": 18}, "mean_interband_ε2_from_800_to_2500_nm": 8.8}, "structure": {"cell": {"a": 11.913, "b": 6.913, "c": 6.688}, "sites": [["Cu", "8b", 0.1773, 0.1577, 0], ["Al", "4a", 0, 0.3086, 0.4601], ["Te", "4a", 0, 0.3228, 0.8563], ["Se", "8b", 0.172, 0.1597, 0.356]], "relaxed_in": "r²SCAN", "starting_structure": "a calculated one from the Alexandria database"}, "ground_state": {"method": "r²SCAN", "program": "dft", "energy_above_hull_meV_per_atom": 83, "magnetic_order": "none"}, "notes_on_the_results": {"notes": ["The free electrons' plasma energy is 2.39 eV (1.9 along a, 2.3 along b and 2.9 along c). The plasmon is given for light polarised along c, where the crystal conducts best. With the transitions between bands, the lowest plasmon lies at 1.45 eV, where that polarisation's ε₁ rises through zero and ε₂, with the free electrons' part, is 1.2. By axis, the lowest plasmons are: 1.39 eV (a zero at 0.36 eV is too damped) along a, 1.57 eV (a zero at 1.02 eV is too damped) along b and 1.45 eV along c.", "Up to 8 eV, the mean ε₂ of the transitions between bands has local peaks of 1.0 at 2.2 eV, 9.4 at 4.2 eV and 9.3 at 6.2 eV. For light polarised along c, the ε₂ of the transitions between bands is already over 1 at 0.3 eV, the lowest energy that is looked at, so no onset is given. But it falls under 1 higher up. Counting only energies below 5 eV, it stays there longest from 1.43 eV, and that stretch ends at 2.95 eV. It stays under 1 from the plasmon up to 2.95 eV, which is a clear window of 1.50 eV.", "Between 0.5 and 5 eV, a small sphere of it in water absorbs with its most prominent peak at 1.28 eV, where its cross-section for each volume is 36 μm² per μm³ and ε is −3.1 + 2.5i for the polarisation that absorbs most. The sphere's plasmon needs ε₁ near −3.5 and a small ε₂.", "From 6.30 eV to 7.19 eV, ε₁ is negative for one polarisation and positive for another, and that is the widest of several such stretches. But to count as hyperbolic it has to be larger in size than ε₂ in both, and no such range is 0.05 eV wide. Within that stretch it comes nearest at 6.80 eV, where ε is 1.8 + 7.6i along a, −0.04 + 6.8i along b and −1.0 + 7.0i along c."]}, "run_times": {"this_property": ["r²SCAN single point with independent-particle optics (12 atoms, 240 k-points, 120-point k-mesh for the optics, 168 bands, k·p interpolation between the k-points): 1.8 min on 4 vCPUs (AMD EPYC)."]}}